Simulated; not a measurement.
{"formula": "Nb5Mo4Cr", "space_group": "P4/mmm", "property": "electric field gradients and quadrupole couplings", "method": {"name": "r²SCAN", "program": "dft", "known_error": "In our tests on 74 crystals, none a known magnet or with a U, 83 quadrupole couplings lay typically 10% from the measured ones, but small ones can be far off, and in four salts with nearly degenerate d orbitals Fe's Mössbauer splittings were mostly 1.6 to 3 times too large."}, "notes": ["The gradients are those of the magnetic state, whose order, uneven filling of the orbitals or slight distortion can give a site a gradient or an asymmetry that the structure's symmetry forbids. An NQR line leaves out the hyperfine field of that order, which would split it.", "The remaining notes are on the crystal's structure and ground state.", "r²SCAN puts the magnetic metals Cr, Fe and Co too low in energy beside many of their compounds, so one that has been made can seem unstable, most of all where that element is among its competing phases.", "r²SCAN can give a metal moments that are too large, or that the real one lacks, and can choose the wrong order."], "caution": "Some of these results are doubtful; see the notes after them.", "values": {"sites": null}, "structure": {"cell": {"a": 3.199, "c": 15.971}, "sites": [["Nb", "1a", 0, 0, 0], ["Nb", "2g", 0, 0, 0.2023], ["Nb", "2g", 0, 0, 0.4038], ["Mo", "2h", 0.5, 0.5, 0.1011], ["Mo", "2h", 0.5, 0.5, 0.3034], ["Cr", "1d", 0.5, 0.5, 0.5]], "relaxed_in": "r²SCAN", "starting_structure": "a calculated one from the Alexandria database"}, "ground_state": {"method": "r²SCAN", "program": "dft", "energy_above_hull_meV_per_atom": 57, "magnetic_order": "antiferromagnetic", "kind_of_order_is_decided_in_this_method": false}, "notes_on_the_results": {"notes": ["The gradients are for atoms at rest. Vzz is the tensor's principal value of largest size, in 10²¹ V/m², and η its asymmetry. C_Q is the size of eQVzz/h, for ⁹³Nb, which has spin 9/2 and Q = −320 mb (Stone, IAEA, INDC(NDS)-0833, 2021). A site's number counts its element's sites in the structure's order. None is given as a value, since a gradient at Nb didn't settle.", "The gradient at Nb1 didn't settle, since its Vzz of about +0.20 changes by 0.15 on a coarser mesh of k-points.", "At Nb2, Vzz = +0.28 along c and η = 0, so ⁹³Nb has C_Q = 2.18 MHz and its highest NQR line at 0.363 MHz.", "At Nb3, Vzz = −0.122 along c and η = 0, so ⁹³Nb has C_Q = 0.942 MHz and its highest NQR line at 0.157 MHz. A coarser mesh of k-points changes it by 27%.", "By Löwdin's projections, Nb2's d orbitals hold 4.28 electrons, and dxy + dx²−y² − (dxz + dyz)/2 − dz² is 0.00, with z along the axis of Vzz; Nb3's d orbitals hold 4.29 electrons, and dxy + dx²−y² − (dxz + dyz)/2 − dz² is 0.00, with z along the axis of Vzz. These counts move charge from anions to cations, so they compare only between sites with like neighbours, and to about 0.03 electron. A positive imbalance makes Vzz more positive, but uneven p orbitals, which aren't counted, often outweigh it.", "Vzz at other sites: Mo1 +0.39, Mo2 −0.06, Cr −1.14. Vzz at Mo is unsure, since it changes much with the k-points.", "At another element's site that isn't called unsure, a coarser mesh of k-points may change the gradient by up to a quarter, or by 0.04 × 10²¹ V/m² where it is small.", "The remaining notes are on the crystal's structure and ground state.", "The magnetic order is undecided, since the lowest states are too close to rank with confidence."]}, "run_times": {"this_property": ["r²SCAN single point with electric field gradients, 2 runs (20 atoms, spin-polarised): 45 s (256 k-points) and 97 s (578 k-points) on 16 vCPUs (AMD EPYC).", "r²SCAN single point (20 atoms, 256 k-points, spin-polarised): 59 s on 16 vCPUs (AMD EPYC).", "Together these used 54 vCPU-minutes."]}}